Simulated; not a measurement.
{"formula": "BaPdP2", "space_group": "Amm2", "property": "electric field gradients and quadrupole couplings", "method": {"name": "r²SCAN+rVV10", "program": "dft", "known_error": "In our tests on 74 crystals, 83 quadrupole couplings of various elements lay typically 10% from the measured ones, and within 25% four times in five, though small ones can be far off."}, "notes": ["The gradients are for atoms at rest. Vzz is the tensor's principal value of largest size. A coupling is the size of eQVzz/h, for the isotope's tabulated quadrupole moment Q (Stone, IAEA, INDC(NDS)-0833, 2021)."], "caution": "Some of these results are doubtful; see the notes after them.", "values": {"sites": {"Ba": {"Vzz_1e21_V_per_m2": -1.49, "asymmetry": 0.51, "Vzz_axis": "along a", "isotope": "137Ba", "quadrupole_coupling_size_MHz": 8.51, "highest_NQR_line_MHz": 4.43}, "Pd": {"Vzz_1e21_V_per_m2": null}, "P": {"Vzz_1e21_V_per_m2": -4.77, "asymmetry": 0.64}}}, "structure": {"cell": {"a": 4.673, "b": 5.562, "c": 7.535}, "sites": [["Ba", "2a", 0, 0, 0], ["Pd", "2b", 0.5, 0, 0.4266], ["P", "4e", 0.5, 0.1916, 0.7147]], "relaxed_in": "r²SCAN+rVV10", "starting_structure": "a calculated one from the Alexandria database"}, "ground_state": {"method": "r²SCAN+rVV10", "program": "dft", "energy_above_hull_meV_per_atom": 113, "magnetic_order": "none"}, "notes_on_the_results": {"notes": ["In 10²¹ V/m², Vzz comes out as −2.74 (asymmetry 0.36) at Pd. That isn't given as a value, since it's what is left of large parts that cancel, on which our codes have disagreed.", "At P, a coarser mesh of k-points may change the gradient by up to a quarter, or by 0.04 × 10²¹ V/m² where it is small.", "The remaining notes are on the crystal's structure and ground state.", "The crystal lies 113 meV per atom above another structure of this formula, one from our own calculations in space group Cmcm."]}, "run_times": {"this_property": ["r²SCAN+rVV10 single point with electric field gradients, 2 runs (4 atoms): 24 s (4,050 k-points) and 55 s (10,400 k-points) on 16 vCPUs (Intel Xeon)."]}}